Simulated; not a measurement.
{"formula": "AgSnTeSe", "space_group": "R-3m", "property": "Bader charges", "method": {"name": "r²SCAN+rVV10, with Bader's analysis of the density", "program": "our DFT code", "known_error": "In our tests on over 100 crystals, our DFT code's and VASP's mean charges of an element differed by 0.01 e in the median, and by about 0.3 e at most, in perchlorates, where our DFT code's match a calculation with all the electrons."}, "notes": ["A Bader charge is not an oxidation state: in a salt it's usually smaller, and in an alloy it also counts how the atoms share the space.", "Our own script averages the atoms' charges, and gives any maximum of the density on a bond between two like atoms of a non-metal or metalloid to those atoms.", "Electrons between the atoms, as in an electride, count as an atom's unless the density has a maximum there.", "The values leave out spin–orbit coupling."], "structure": {"cell": {"a": 4.184, "c": 42.382}, "sites": [["Ag", "6c", 0, 0, 0.1846], ["Sn", "6c", 0, 0, 0.4093], ["Te", "6c", 0, 0, 0.2964], ["Se", "6c", 0, 0, 0.1195]], "relaxed_in": "r²SCAN+rVV10", "starting_structure": "a calculated one from the Alexandria database"}, "values": {"mean_charges_e": {"Ag": 0.28, "Sn": 0.85, "Te": -0.47, "Se": -0.67}, "mean_basin_volumes_Å3": {"Ag": 19.8, "Sn": 22.3, "Te": 39.4, "Se": 25.6}}, "ground_state": {"method": "r²SCAN+rVV10", "program": "our DFT code", "energy_above_hull_meV_per_atom": 72, "magnetic_order": "none"}, "run_times": {"this_property": ["Our DFT code, r²SCAN+rVV10 single point with Bader charges (8 atoms, 432 k-points): 27 s on 4 vCPUs (Intel Xeon)."]}}